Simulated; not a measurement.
{"material": "amorphous Si₅₀Al₃₆Ti₁₄ oxide", "nominal_atomic_percent": {"Al": 12.77, "O": 64.54, "Si": 17.73, "Ti": 4.96}, "how_its_cells_were_made": "The learned potential PET-MAD-S 1.6 cooled 6 melts of about 100 atoms (starting temperature 3900 to 4400 K) at 86 to 97 K/ps, with its pressure corrected to DFT's, to 45% of their starting temperature, and then to 300 K in a few ps. VASP, in r²SCAN+rVV10 without spin, then relaxed each glass's atoms and volume at 0 K. Springs kept the hot anions from pairing. So fast a quench leaves more disorder than a real glass has, and the composition may really crystallise or unmix.", "cell": "Number 6 of 6. One cell's values scatter about the glass's.", "atoms_in_the_cell": {"Al": 12, "O": 64, "Si": 18, "Ti": 5}, "structure": {"method": "A learned potential's quench, last relaxed in r²SCAN+rVV10 by our DFT code.", "cubic_cell_side_angstrom": 10.913, "positions_angstrom": {"Al": [[1.55, 7.9, 2.88], [7.54, 9.45, 2.41], [5.21, 4.47, 7.25], [10.69, 5.48, 6.46], [6.48, 5.77, 4.99], [9.56, 6.65, 4.14], [0.02, 1.0, 5.81], [7.16, 1.66, 1.31], [4.02, 9.31, 7.21], [9.66, 9.21, 9.94], [3.62, 7.24, 4.92], [6.76, 8.29, 5.09]], "O": [[2.88, 1.39, 5.89], [10.22, 5.05, 4.72], [6.89, 10.83, 1.57], [1.6, 0.72, 10.0], [9.5, 9.09, 8.14], [7.7, 8.7, 6.46], [0.02, 8.31, 10.58], [2.78, 2.52, 8.35], [7.66, 2.86, 6.89], [9.75, 6.99, 6.38], [0.2, 2.54, 5.06], [8.11, 9.36, 10.67], [3.72, 4.35, 10.18], [6.08, 5.71, 9.83], [3.24, 10.75, 7.95], [4.14, 1.67, 10.35], [3.22, 5.59, 4.51], [1.95, 0.83, 3.64], [0.81, 9.62, 2.59], [3.94, 5.62, 7.68], [7.45, 5.13, 2.17], [1.43, 5.75, 6.66], [5.34, 3.24, 8.49], [5.38, 7.21, 5.02], [10.62, 3.47, 2.61], [2.91, 8.28, 3.78], [4.99, 5.17, 1.33], [6.6, 5.24, 6.58], [10.75, 2.76, 10.83], [8.64, 2.87, 4.42], [5.0, 9.83, 10.63], [7.24, 7.82, 1.88], [2.8, 10.88, 1.36], [9.96, 4.23, 7.36], [5.57, 4.65, 3.83], [9.35, 2.02, 8.53], [6.98, 1.4, 10.5], [6.1, 2.81, 2.0], [9.09, 9.61, 3.21], [0.05, 7.86, 4.05], [7.81, 6.86, 4.51], [2.75, 9.07, 10.17], [1.94, 6.8, 8.96], [4.49, 3.61, 5.91], [8.8, 1.98, 1.61], [4.81, 8.44, 8.48], [10.0, 0.03, 9.65], [6.53, 9.64, 3.95], [3.06, 7.84, 6.59], [4.13, 7.06, 10.71], [7.25, 10.8, 8.46], [9.14, 0.87, 6.19], [5.13, 9.88, 5.97], [0.06, 10.38, 5.03], [4.54, 0.62, 3.95], [8.41, 6.27, 0.02], [0.29, 1.02, 1.68], [0.83, 1.07, 7.43], [9.54, 6.56, 2.4], [8.11, 6.91, 8.48], [1.73, 7.07, 1.39], [3.37, 3.01, 3.7], [8.11, 4.3, 9.17], [6.75, 1.07, 5.15]], "Si": [[4.72, 5.53, 10.69], [4.03, 4.23, 4.54], [2.6, 6.44, 7.52], [4.04, 2.96, 9.34], [8.0, 1.95, 5.61], [1.5, 0.18, 2.27], [7.68, 5.8, 9.58], [6.05, 4.37, 2.24], [10.17, 3.47, 4.17], [4.3, 8.49, 9.98], [2.5, 1.2, 7.44], [8.73, 3.44, 7.98], [3.23, 1.51, 4.32], [8.16, 6.51, 1.61], [5.7, 10.81, 4.78], [8.74, 7.85, 7.33], [10.54, 9.45, 3.82], [10.31, 2.37, 1.45]], "Ti": [[0.09, 1.56, 9.49], [1.61, 7.59, 10.59], [6.78, 10.58, 10.46], [8.84, 0.13, 8.01], [3.21, 0.13, 10.53]]}}, "density": {"method": "The volume that VASP's r²SCAN+rVV10 gave after the learned potential's quench.", "known_error": "It was 4% from the measured density (root mean square) in 45 oxide glasses and dense films.", "g_per_cm3": 2.67}, "thermal_conductivity": {"method": "Calculated by the harmonic theory of Allen and Feldman, in r²SCAN+rVV10 without spin, by our plane-wave PAW DFT code. That relaxed the cell's atoms again at its volume, to 0.003 eV/Å, and found its force constants by perturbation theory, at 500 eV and Γ. They were interpolated to 4×4×4 wavevectors, with the long-ranged forces of the Born charges. A mode's diffusivity sums its couplings to the others by the heat flux, and we gave that sum's delta function a Gaussian's standard deviation of 1.5 meV, which is four spacings of the lower half of the modes. The modes have Bose–Einstein statistics, and the structure is frozen at every temperature. Anharmonicity, the long free paths of sound waves, any electrons' heat and a film's interfaces are left out.", "known_error": "It usually reads low, and it failed its check on films. For about 55 bulk oxide glasses at room temperature, it gave a median 0.8 of the measured value, and 0.65 to 1.1 for eight in ten. About a quarter of those were measured as diffusivities, which we multiplied by our own heat capacities. For 19 oxide and nitride films the median was 0.8 too, but that range was 0.5 to 1.6, and it predicted the changes between one laboratory's films no better than assuming none. In–Zn and In–Ga–Zn oxides read 0.45 to 0.75, and no oxide of Hf or Zr could be checked. Other temperatures are nearly unchecked, and the cold values can be much lower still, as Si₃N₄'s was at 100 K.", "at_300_k_w_per_m_k": 0.999, "along_x_y_and_z_at_300_k_w_per_m_k": [0.901, 1.08, 1.01], "by_temperature_w_per_m_k": {"100 K": 0.484, "150 K": 0.683, "200 K": 0.823, "250 K": 0.924, "300 K": 0.999, "400 K": 1.1, "500 K": 1.16, "600 K": 1.2}}, "dielectric_response": {"method": "Perturbation theory in r²SCAN+rVV10 by our DFT code, on a shifted 2×2×2 mesh, with the ions' part from the harmonic modes at Γ. One soft mode can dominate that part in a cell.", "known_error": "These weren't themselves checked against measurements. In 356 oxide cells both constants were a median 2% above those of a method in VASP, whose static constant erred by about 25% against measured oxides. That one was 1.6 to 1.8 times too high for five of nine films with much La or Zr, and only 0.4 to 0.6 of the four highest measured constants, those of Nb₂O₅, SrTa₂O₆, LaLuO₃ and a bismuth borate.", "electronic_dielectric_constant": 2.65, "static_dielectric_constant": 7.11, "mean_born_charges_e": {"Al": 2.75, "O": -1.76, "Si": 3.32, "Ti": 4.0}}, "run_times": ["r²SCAN+rVV10 relaxation, perturbation theory with a field and Allen–Feldman sums in our DFT code (99 atoms): 414 s on 16 vCPUs (AMD EPYC)."]}